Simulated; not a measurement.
{"formula": "Ti3AlCN", "space_group": "P-3m1", "property": "relaxed structure and formation energy", "method": {"name": "r²SCAN", "program": "dft", "known_error": "On alloys and other crystals with few anions or none in our tests, it missed measured formation enthalpies by 0.05 eV per atom and volumes by 1.5% on average. Its competing phases and elements may have used any of our builds. Put on one zero, their energies agreed within 0.13 meV per atom in nine of ten, but about one magnetic run in fifty ended in another state."}, "notes": ["A learned potential took the relaxation's first steps, and DFT finished it. No distortion of lower symmetry was looked for, except any that an order of spins or orbitals brings, so the crystal may be unstable against one.", "The hull is built from a list of measured and predicted phases of these elements, in the same method. Most of those were relaxed by a learned potential and then loosely by DFT, which in a few left the potential's cell as it was.", "In our tests the cohesive energies of 22 transition metals missed by 0.4 eV per atom on average, and a compound carries its elements' errors in proportion.", "The states at the Fermi level are averaged over about 0.1 eV.", "A label such as Ti1 counts that element's sites, in the structure's order.", "The formation energy is relative to ω-Ti (lower in r²SCAN than its usual form), fcc Al, graphite and N₂ molecules.", "Our list of phases has no other structure of this formula, so none was compared."], "structure": {"cell": {"a": 3.034, "c": 18.485}, "sites": [["Ti", "1a", 0, 0, 0], ["Ti", "1b", 0, 0, 0.5], ["Ti", "2d", "1/3", "2/3", 0.1262], ["Ti", "2d", "1/3", "2/3", 0.371], ["Al", "2c", 0, 0, 0.2471], ["C", "2d", "1/3", "2/3", 0.5701], ["N", "2d", "1/3", "2/3", 0.9329]], "relaxed_in": "r²SCAN", "before_relaxation": {"source": "a calculated one from the Open Quantum Materials Database", "space_group": "P-3m1", "cell": {"a": 3.047, "c": 18.455}, "sites": [["Ti", "1a", 0, 0, 0], ["Ti", "1b", 0, 0, 0.5], ["Ti", "2d", "1/3", "2/3", 0.1265], ["Ti", "2d", "1/3", "2/3", 0.3705], ["Al", "2c", 0, 0, 0.2473], ["C", "2d", "1/3", "2/3", 0.5701], ["N", "2d", "1/3", "2/3", 0.9324]]}}, "values": {"formation_energy_eV_per_atom": -1.188, "energy_above_hull_meV_per_atom": 19, "cohesive_energy_eV_per_atom": 6.2, "band_gap_eV": 0.0, "states_at_fermi_level_per_eV_per_atom": 0.44, "unenhanced_sommerfeld_coefficient_mJ_per_K2_per_mol_of_atoms": 1.03, "density_g_per_cm3": 4.43, "volume_Å3_per_atom": 12.28, "magnetic_order": "none", "dimensions_of_bonding": 3, "is_polar": false, "nearest_neighbours_Å": {"Ti–C": 2.06, "Ti–N": 2.06, "Ti–Al": 2.84}, "neighbours": {"Ti1": "6 N at 2.15 Å and 12 Ti (6 at 2.92 and 6 at 3.03 Å) [TiN₆ octahedron]", "Ti2": "6 C at 2.18 Å and 12 Ti (6 at 2.96 and 6 at 3.03 Å) [TiC₆ octahedron]", "Ti3": "3 N at 2.06 Å, 3 Al at 2.84 Å and 9 Ti (3 at 2.92 and 6 at 3.03 Å)", "Ti4": "3 C at 2.06 Å, 3 Al at 2.88 Å and 9 Ti (3 at 2.96 and 6 at 3.03 Å)", "Al": "6 Ti (3 at 2.84 and 3 at 2.88 Å) and 6 Al at 3.03 Å [anticuboctahedron]", "C": "6 Ti (3 at 2.06 and 3 at 2.18 Å) [CTi₆ octahedron, angles 88 to 95°]", "N": "6 Ti (3 at 2.06 and 3 at 2.15 Å) [NTi₆ octahedron, angles 88 to 95°]"}, "lowest_mixture_of_other_formulas": [{"formula": "Ti6C3N2", "space_group": "C2/m", "share_of_atoms": 0.458, "formation_energy_eV_per_atom": -1.376, "structure_is_by_analogy": true}, {"formula": "Ti2AlN", "space_group": "P6_3/mmc", "share_of_atoms": 0.333, "formation_energy_eV_per_atom": -1.288, "structure_is_from": "the Materials Project"}, {"formula": "Ti3AlC2", "space_group": "P6_3/mmc", "share_of_atoms": 0.125, "formation_energy_eV_per_atom": -0.883, "structure_is_from": "the Materials Project"}, {"formula": "TiAl3", "space_group": "I4/mmm", "share_of_atoms": 0.083, "formation_energy_eV_per_atom": -0.44}], "energy_above_that_mixture_meV_per_atom": 19}, "measured": ["Measured on Ti3AlCN (hexagonal, P63/mmc): density 4.5 g/cm³ (polycrystal, experimental density).", "Measured on Ti3AlCN (312 MAX phase, P63/mmc): density 4.5 g/cm³."], "notes_on_the_results": {"notes": ["Through its 0 to 6 C and 0 to 6 N, each Ti shares edges with 3 to 12 Ti, and corners with 6 to 9 Ti (Ti–N/C–Ti 95 to 177°). That count leaves out Al.", "No lower state came from starting with parallel or opposed spins."]}, "run_times": {"relaxation_and_ground_state": ["The learned potential PET-MAD, first guess at the structure, which DFT may not use (12 atoms): 10 s on 4 vCPUs (Intel Xeon).", "r²SCAN single point, 7 runs (12 atoms): from 14 s (288 k-points, light settings) to 29 s (288 k-points, spin-polarised, light settings) on 4 vCPUs, summing to 2.6 min.", "r²SCAN single point, 3 runs (24 atoms, 144 k-points, spin-polarised, light settings): 9 to 21 s each on 16 vCPUs, summing to 48 s.", "r²SCAN relaxation, 2 runs (12 atoms): 8 s (288 k-points, 6 steps) and 13 s (768 k-points, 7 steps) on 16 vCPUs (AMD EPYC).", "r²SCAN single point with band energies (12 atoms, 441 k-points, bands at 182 k-points): 8 s on 16 vCPUs (Intel Xeon).", "Together these used 32 vCPU-minutes."]}}